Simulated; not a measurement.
{"formula": "Au7ZnIn2Sb2", "space_group": "I4/mmm", "property": "Bader charges", "method": {"name": "r²SCAN, with Bader's analysis of the density", "program": "our DFT code", "known_error": "In our tests on over 100 crystals, our DFT code's and VASP's mean charges of an element differed by 0.01 e in the median, and by about 0.3 e at most, in perchlorates, where our DFT code's match a calculation with all the electrons."}, "notes": ["Sites are numbered by element in the order of the structure's list, and are given only where an element's atoms differ by 0.05 e or more.", "A Bader charge is not an oxidation state: in a salt it's usually smaller, and in an alloy it also counts how the atoms share the space.", "Our own script averages the atoms' charges, and gives any maximum of the density on a bond between two like atoms of a non-metal or metalloid to those atoms.", "Electrons between the atoms, as in an electride, count as an atom's unless the density has a maximum there.", "The values leave out spin–orbit coupling."], "values": {"mean_charges_e": {"Au": -0.45, "Zn": 0.68, "In": 0.71, "Sb": 0.52}, "charges_of_unlike_sites_e": {"Au1": -0.31, "Au2": -0.7, "Au3": -0.36}, "mean_basin_volumes_Å3": {"Au": 22.0, "Zn": 11.8, "In": 24.7, "Sb": 25.1}}, "structure": {"cell": {"a": 3.995, "c": 33.272}, "sites": [["Au", "2a", 0, 0, 0], ["Au", "4e", 0, 0, 0.2035], ["Au", "8g", 0, 0.5, 0.0635], ["Zn", "2b", 0, 0, 0.5], ["In", "4e", 0, 0, 0.1234], ["Sb", "4e", 0, 0, 0.2862]], "relaxed_in": "r²SCAN", "starting_structure": "a calculated one from the Alexandria database"}, "ground_state": {"method": "r²SCAN", "program": "our DFT code", "energy_above_hull_meV_per_atom": 76, "magnetic_order": "none"}, "run_times": {"this_property": ["Our DFT code, r²SCAN single point with Bader charges (12 atoms, 324 k-points): 75 s on 4 vCPUs (Intel Xeon)."]}}